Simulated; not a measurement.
{"material": "amorphous B₄₅N₄₅H₁₀ at 2.559 g/cm³", "nominal_atomic_percent": {"B": 45.0, "H": 10.0, "N": 45.0}, "how_its_cells_were_made": "Learned potentials (NEPs) cooled 6 melts of about 108 atoms (starting temperature 4000 K) at 8.8 to 35 K/ps, at the stated density. Of several coolings of each, the amorphous one of lowest energy was annealed by the learned potential PET-MAD. The amorphous ones were 4 from NEP89. VASP, in r²SCAN+rVV10 without spin, then relaxed each glass's atoms at 0 K. Springs hindered gas molecules from forming while it was hot. The density is an input. So fast a quench leaves far more dangling bonds than a real film has, and the composition may really crystallise or unmix.", "cell": "Number 2 of 4. One cell's values scatter about the glass's.", "atoms_in_the_cell": {"B": 50, "H": 11, "N": 49}, "structure": {"method": "A learned potential's quench, last relaxed in r²SCAN+rVV10 by our DFT code.", "cubic_cell_side_angstrom": 9.296, "positions_angstrom": {"B": [[2.97, 5.6, 5.06], [8.12, 0.78, 3.23], [3.3, 3.39, 6.15], [0.53, 1.47, 7.89], [3.37, 1.01, 2.74], [2.82, 7.74, 3.43], [1.96, 3.6, 8.26], [8.7, 0.22, 0.17], [1.26, 6.98, 5.14], [1.18, 5.17, 6.82], [5.04, 8.55, 3.44], [1.04, 5.7, 0.13], [5.04, 2.96, 2.54], [3.53, 6.92, 0.06], [4.09, 8.95, 8.44], [2.32, 1.49, 5.06], [6.26, 1.07, 1.46], [1.1, 6.29, 2.64], [5.48, 6.29, 6.3], [0.43, 4.74, 4.48], [0.79, 3.94, 2.09], [8.55, 3.46, 6.19], [4.84, 5.19, 8.25], [6.91, 7.11, 2.86], [6.36, 3.86, 6.86], [4.48, 1.95, 3.71], [3.55, 3.48, 3.67], [4.29, 4.89, 1.3], [7.56, 1.78, 7.79], [7.32, 2.93, 2.24], [8.55, 7.14, 9.09], [7.55, 5.2, 0.99], [5.44, 1.64, 7.54], [6.44, 7.45, 5.28], [8.74, 2.71, 0.6], [5.85, 8.78, 1.09], [4.15, 1.69, 0.56], [4.03, 7.08, 7.0], [6.03, 3.33, 0.14], [9.01, 1.44, 5.42], [3.06, 1.99, 7.71], [0.83, 9.07, 6.3], [0.73, 8.66, 2.18], [6.58, 8.52, 8.16], [4.67, 6.99, 4.99], [1.63, 1.63, 0.78], [4.75, 1.79, 6.06], [8.64, 8.01, 4.31], [1.37, 8.45, 8.96], [6.74, 2.51, 4.68]], "H": [[8.78, 7.44, 6.32], [6.71, 0.4, 6.41], [7.29, 6.69, 7.09], [0.3, 2.78, 3.7], [7.92, 5.43, 2.95], [8.14, 5.22, 8.36], [6.45, 4.35, 3.53], [1.97, 7.9, 4.76], [3.44, 6.49, 2.14], [3.0, 8.63, 0.96], [4.27, 8.92, 6.27]], "N": [[5.95, 8.06, 2.38], [7.2, 3.55, 5.71], [3.21, 1.81, 6.17], [3.81, 8.47, 7.05], [3.01, 1.46, 1.34], [7.88, 8.42, 9.06], [1.04, 0.86, 5.29], [7.82, 5.86, 9.08], [7.95, 1.46, 4.51], [5.38, 1.86, 4.86], [6.65, 0.61, 7.4], [0.99, 5.27, 1.57], [5.14, 4.49, 0.18], [8.83, 2.11, 6.8], [0.1, 7.91, 5.66], [3.64, 8.87, 3.13], [4.08, 4.04, 2.41], [7.46, 1.46, 2.14], [6.52, 3.36, 3.32], [8.98, 8.9, 3.15], [6.44, 2.86, 8.03], [0.92, 0.0, 7.67], [3.71, 6.18, 1.23], [0.67, 2.73, 1.26], [0.67, 7.09, 9.07], [7.6, 3.66, 0.99], [8.52, 1.59, 8.94], [3.56, 6.57, 4.13], [3.91, 6.26, 8.17], [5.43, 2.26, 1.1], [5.32, 8.29, 4.81], [5.4, 8.41, 9.06], [1.15, 4.79, 8.29], [2.88, 2.0, 3.8], [5.6, 5.0, 7.03], [0.79, 6.03, 4.02], [1.67, 7.6, 2.46], [1.73, 2.12, 8.51], [0.38, 3.75, 3.46], [0.27, 4.45, 5.93], [3.19, 3.55, 7.56], [2.05, 6.11, 6.11], [0.75, 0.12, 0.85], [7.4, 5.91, 2.23], [6.61, 7.39, 6.83], [2.92, 8.31, 9.29], [7.47, 7.27, 4.24], [3.31, 4.18, 4.99], [4.2, 1.29, 8.45]]}}, "density": {"method": "It's an input.", "g_per_cm3": 2.56}, "pressure": {"method": "The static pressure at that density, in r²SCAN+rVV10 by our DFT code.", "known_error": "It was within 1.5 GPa of VASP's in 19 films. It depends on the quench, and isn't a prediction of a deposited film's stress.", "gpa": 4.2}, "thermal_conductivity": {"method": "Calculated by the harmonic theory of Allen and Feldman, in r²SCAN+rVV10 without spin, by our plane-wave PAW DFT code. That relaxed the cell's atoms again at its volume, to 0.003 eV/Å, and found its force constants by perturbation theory, at 500 eV and the k-point (¼, ¼, ¼). They were interpolated to 4×4×4 wavevectors, with the long-ranged forces of the Born charges. A mode's diffusivity sums its couplings to the others by the heat flux, and we gave that sum's delta function a Gaussian's standard deviation of 2.3 meV, which is four spacings of the lower half of the modes. The modes have Bose–Einstein statistics, and the structure is frozen at every temperature. Anharmonicity, the long free paths of sound waves, any electrons' heat and a film's interfaces are left out.", "known_error": "It failed its check, and can read far too low. For 17 films of silicon nitride, silicon and carbon at room temperature, it gave a median 0.7 of the measured value, and 0.4 to 1.0 for eight in ten. It told them apart no better than one constant does. Hydrogenated silicon came out at a third of the measured value, and a bulk diamond-like carbon at under a tenth. Three carbon films read 0.8 to 1.5 at room temperature, and 0.4 to 0.9 at 100 K.", "cautions": ["Some of these results are doubtful; see the notes after them."], "at_300_k_w_per_m_k": 1.61, "along_x_y_and_z_at_300_k_w_per_m_k": [1.35, 1.65, 1.83], "by_temperature_w_per_m_k": {"100 K": 0.425, "150 K": 0.754, "200 K": 1.08, "250 K": 1.36, "300 K": 1.61, "400 K": 1.98, "500 K": 2.23, "600 K": 2.4}, "notes_on_the_results": {"cautions": ["In this cell, halving or doubling the Gaussian changes the value at 100 K by 22%."]}}, "dielectric_response": {"method": "Perturbation theory in r²SCAN+rVV10 by our DFT code, on a shifted 2×2×2 mesh, with the ions' part from the harmonic modes at Γ. One soft mode can dominate that part in a cell.", "known_error": "These weren't checked against measurements, and defect levels in a quenched cell's gap can inflate them. In 16 cells the electronic constant was a median 7% above that of a method in VASP, and the static one 11%.", "electronic_dielectric_constant": 4.69, "static_dielectric_constant": 7.66, "mean_born_charges_e": {"B": 1.95, "H": 0.3, "N": -2.06}}, "notes_on_the_results": {"remarks": ["2 of the 6 melts ended with crystallites or stacked layers, and are left out."]}, "run_times": ["r²SCAN+rVV10 relaxation, perturbation theory with a field and Allen–Feldman sums in our DFT code (110 atoms): 488 s on 16 vCPUs (AMD EPYC)."]}